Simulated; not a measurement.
{"formula": "Sr4MnRuO8", "space_group": "P4/mmm", "property": "orbital make-up of the electronic states", "method": {"name": "r²SCAN+U (U = 1.7 eV on Mn), with Löwdin's projections of the states", "program": "our DFT code", "known_error": "In our tests on eleven compounds of Cr to Ni, VASP's U, which acts on other orbitals than our DFT code's, gave the d states 1 to 9 points more of the valence edge, in one made the lowest empty state another band's, and moved the d states' centre up by up to 0.4 eV and the anion's p down by up to 0.6 in the five where those were compared, while another choice of orbitals often changes a share by 10 to 60% of itself."}, "notes": ["Our DFT code projects the states on free atoms' orbitals, made orthogonal by Löwdin's method, and our own script averages over energy, so counts and shares are approximate.", "A shell's centre is the mean energy of the middle 80% of its filled states, over all its element's atoms, and its marks are the means around their 10% and 90% points. Its count includes its share of the bonds, so a formally empty shell has one too.", "What a shell has below the lowest energy that is counted, as in the 2s bands of N, O and F, is left out, so its count can be short.", "Energies are from the Fermi level, and states are counted down to −12 eV. A shell may have gaps between its marks, so its centre is a mean and needn't be a level. Weight in a distant band can pull a mark far out, and the centre too.", "The U lowers the filled states of the shell that it acts on and raises the empty ones, so these figures depend on its size.", "Densities of states are of both spins, and are converged to about 5%, except beside narrow peaks and in dips. Those at the Fermi level are averaged over about 0.1 eV, so beside a steep edge they take in its tail.", "The rest of the states lies in shells that aren't named, such as most elements' outer s, or in no orbital, as between the atoms. Most metals' empty p shells aren't projected on, so their neighbours' counts and shares take in part of that weight.", "The empty d shell of Sr is projected on for the shares, and not for the counts.", "The d shell of Sr is wide enough to take in part of the neighbours' states, so its weight at the Fermi level can be too high.", "The remaining notes are on the crystal's structure and ground state.", "r²SCAN+U can choose the wrong magnetic order, or give one to a crystal that really has none."], "caution": "The crystal's structure or ground state is in some doubt; see the notes after the results.", "values": {"filled_shells": {"Mn 3d": {"electrons_per_atom": 4.8, "centre_eV": -4.7, "lower_mark_eV": -6.2, "upper_mark_eV": -1.8}, "Ru 4d": {"electrons_per_atom": 5.8, "centre_eV": -4.5, "lower_mark_eV": -7.6, "upper_mark_eV": -0.7}, "O 2p": {"electrons_per_atom": 5.1, "centre_eV": -3.45, "lower_mark_eV": -6.2, "upper_mark_eV": -1.6}}, "states_at_the_fermi_level_per_eV_per_atom": 0.12, "mean_states_per_eV_per_atom_in_ranges_from_the_fermi_level": {"−1.5 to 0 eV": 0.23, "−0.3 to 0 eV": 0.11, "0 to 0.3 eV": 0.16, "0 to 1.5 eV": 0.17}, "shares_at_the_fermi_level_percent": {"Ru 4d": 53, "O 2p": 33, "Mn 3d": 9, "Sr 4d": 3, "the rest": 3}, "states_at_the_fermi_level_per_eV_per_atom_of_its_element": {"Sr 4d": 0.011, "Mn 3d": 0.15, "Ru 4d": 0.86, "O 2p": 0.067}}, "structure": {"cell": {"a": 3.861, "c": 12.551}, "sites": [["Sr", "2g", 0, 0, 0.3485], ["Sr", "2h", 0.5, 0.5, 0.1385], ["Mn", "1a", 0, 0, 0], ["Ru", "1d", 0.5, 0.5, 0.5], ["O", "2e", 0, 0.5, 0.5], ["O", "2f", 0, 0.5, 0], ["O", "2g", 0, 0, 0.156], ["O", "2h", 0.5, 0.5, 0.3388]], "relaxed_in": "r²SCAN+U (U = 1.7 eV on Mn)", "starting_structure": "a calculated one from the Materials Project"}, "ground_state": {"method": "r²SCAN+U", "program": "our DFT code", "energy_above_hull_meV_per_atom": 11, "magnetic_order": "antiferromagnetic"}, "notes_on_the_results": {"notes": ["Within 1.5 eV of the Fermi level the density of states, per eV and atom and averaged over about 0.1 eV, is highest (0.75) at the lower end of that range. Within 1.5 eV of the Fermi level it is lowest (0.086) at −0.95 eV.", "The remaining notes are on the crystal's structure and ground state.", "The crystal lies 11 meV per atom above another structure of this formula, one from the Materials Project in space group Cmmm.", "In its magnetic order, a distortion strains the crystal by up to 0.8%, which is averaged out in the structure that is given.", "The electrons with a U may settle in several states, and this is the lowest that a search found in this cell.", "The crystal comes out as a metal with its U, which suits insulators: a U favours moments, and an order of charges or orbitals that would open a gap can be missed.", "The ground state leaves out spin–orbit coupling, which is strong on Ru, and can change or remove the moments, and with them the order and any gap."]}, "run_times": {"this_property": ["Our DFT code, r²SCAN+U single point with density of states, 2 runs (28 atoms, 135 k-points, 918-point k-mesh for the density of states, spin-polarised): 5.4 to 12 min each on 16 vCPUs (Intel Xeon).", "Of these, the runs added for the analysis of the shells (methods run: r²SCAN+U) used 87 vCPU-minutes.", "Of these, the runs added for the analysis of the Fermi level (methods run: r²SCAN+U) used 3.3 vCPU-hours.", "A calculation may also rest on runs that weren't added for it."]}}